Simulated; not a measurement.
{"formula": "LiBa2Si3", "space_group": "Fddd", "property": "effective masses", "method": {"name": "r²SCAN without spin–orbit coupling or phonons, as the bare bands' conductivity masses, averaged over each edge's carriers at 300 K", "program": "The DFT code and BoltzTraP2 26.3.1", "known_error": "In our tests against HSE06 with spin–orbit coupling, r²SCAN's mean masses were 8% off for the electrons of 12 semiconductors and 13% off for the holes of nine, which were mostly too light."}, "notes": ["A carrier's mass is the harmonic mean over directions.", "The distance to the next band is the least at one k-point, among the states within 0.1 eV of the edge.", "Coordinates of k are in the reciprocal axes of the conventional cell."], "caution": "The crystal's structure or ground state is in some doubt; see the notes after the results.", "structure": {"origin_choice": 2, "cell": {"a": 8.743, "b": 15.2, "c": 19.535}, "sites": [["Li", "16f", 0.125, 0.2926, 0.125], ["Ba", "16g", 0.125, 0.125, 0.0007], ["Ba", "16g", 0.125, 0.125, 0.4997], ["Si", "16f", 0.125, 0.4677, 0.125], ["Si", "32h", 0.1112, 0.2966, 0.8788]], "relaxed_in": "r²SCAN", "starting_structure": "a calculated one from the Materials Project"}, "values": {"electron_mass_mₑ": 0.7, "electron_masses_by_direction_mₑ": {"along a": 0.51, "along b": 0.54, "along c": 2.1}, "electron_density_of_states_mass_mₑ": 1.7, "effective_density_of_conduction_states_at_300_K_per_cm3": 5.8e+19, "conduction_bottom_at": "near k = (0, 0, 0.67)", "distance_to_the_next_conduction_band_eV": 0.0, "hole_mass_mₑ": 2.1, "hole_masses_by_direction_mₑ": {"along b": 1.6, "along c": 2.0, "along a": 3.2}, "hole_density_of_states_mass_mₑ": 2.3, "effective_density_of_valence_states_at_300_K_per_cm3": 8.9e+19, "valence_top_at": "Γ", "distance_to_the_next_valence_band_eV": 0.29}, "ground_state": {"method": "r²SCAN", "program": "dft", "energy_above_hull_meV_per_atom": 0, "magnetic_order": "none"}, "notes_on_the_results": {"notes": ["The remaining notes are on the crystal's structure and ground state.", "Learned potentials relaxed some other structures of this formula and put them higher, and DFT didn't calculate them, so one may still be lower.", "In r²SCAN, a gap as narrow as this crystal's is often half the real one, or less."]}, "run_times": {"this_property": ["r²SCAN single point with band energies, 6 runs (24 atoms, 32 k-points): from 12 s (bands at 24 k-points) to 48 s (bands at 320 k-points) on 16 vCPUs (AMD EPYC), summing to 3.5 min.", "r²SCAN single point with band energies (24 atoms, 32 k-points, bands at 1 k-point): 14 s on 4 vCPUs (AMD EPYC).", "BoltzTraP2, band interpolation and Boltzmann transport (24 atoms, 9 bands, 648 irreducible k-points): 11 s on 4 vCPUs (Intel Xeon).", "Together these used 57 vCPU-minutes."]}}